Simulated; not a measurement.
{"formula": "RbTl(SeO4)2", "space_group": "R-3", "property": "effective masses", "method": {"name": "r²SCAN without spin–orbit coupling or phonons, as the bare bands' conductivity masses, averaged over each edge's carriers at 300 K", "program": "The DFT code and BoltzTraP2 26.3.1", "known_error": "We have no test on bands as narrow as its holes', whose masses depend strongly on the functional, and whose real carriers often hop as small polarons, while in our tests the electrons' masses of 12 semiconductors were 8% off HSE06's."}, "notes": ["A carrier's mass is the harmonic mean over directions.", "The distance to the next band is the least at one k-point, among the states within 0.1 eV of the edge.", "Coordinates of k are in the reciprocal axes of the conventional cell.", "The remaining notes are on the crystal's structure and ground state.", "The gap in r²SCAN is typically 20 to 30% too narrow, by our tests."], "structure": {"cell": {"a": 5.138, "c": 25.677}, "sites": [["Rb", "3a", 0, 0, 0], ["Tl", "3b", 0, 0, 0.5], ["Se", "6c", 0, 0, 0.2408], ["O", "6c", 0, 0, 0.3038], ["O", "18f", -0.0027, 0.3038, 0.2193]], "relaxed_in": "r²SCAN", "starting_structure": "a calculated one from the Alexandria database"}, "values": {"electron_mass_mₑ": 0.69, "electron_masses_by_direction_mₑ": {"in the ab plane": 0.58, "along c": 1.1}, "electron_density_of_states_mass_mₑ": 0.68, "effective_density_of_conduction_states_at_300_K_per_cm3": 1.4e+19, "conduction_bottom_at": "Γ", "distance_to_the_next_conduction_band_eV": 2.47, "hole_mass_mₑ": 5.0, "hole_masses_by_direction_mₑ": {"in the ab plane": 5.8, "along c": 3.9}, "hole_density_of_states_mass_mₑ": 8.1, "effective_density_of_valence_states_at_300_K_per_cm3": 5.7e+20, "valence_top_at": "zone-boundary point k = (0, 0, 1.5)", "distance_to_the_next_valence_band_eV": 0.0}, "ground_state": {"method": "r²SCAN", "program": "dft", "energy_above_hull_meV_per_atom": 0, "magnetic_order": "none"}, "notes_on_the_results": {"notes": ["Two bands meet at the valence top, to within 5 meV."]}, "run_times": {"this_property": ["r²SCAN single point with band energies (12 atoms, 49 k-points, bands at 46 k-points): 11 s on 4 vCPUs (Intel Xeon).", "r²SCAN single point with band energies, 4 runs (12 atoms, 49 k-points): from 6 s to 10 s (both of those: bands at 320 k-points) on 16 vCPUs (AMD EPYC), summing to 32 s.", "BoltzTraP2, band interpolation and Boltzmann transport (12 atoms, 7 bands, 467 irreducible k-points): 6 s on 4 vCPUs (Intel Xeon).", "Together these used 9.7 vCPU-minutes."]}}